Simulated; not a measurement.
{"formula": "Pd", "space_group": "P6_3/mmc", "property": "orbital make-up of the electronic states", "method": {"name": "r²SCAN, with Löwdin's projections of the states", "program": "our DFT code", "known_error": "In our tests on 61 crystals, our DFT code and VASP agreed within 0.05 eV on a centre and 1 point on a share nine times in ten, but another choice of orbitals often changes a share by 10 to 60% of itself, and typically moves a centre by 0.1 eV, or by 0.3 for an early metal's d and 0.7 for a metal's p."}, "notes": ["Our DFT code projects the states on free atoms' orbitals, made orthogonal by Löwdin's method, and our own script averages over energy, so counts and shares are approximate.", "A shell's centre is the mean energy of the middle 80% of its filled states, over all its element's atoms, and its marks are the means around their 10% and 90% points. Its count includes its share of the bonds, so a formally empty shell has one too.", "Energies are from the Fermi level, and states are counted down to −12 eV. A shell may have gaps between its marks, so its centre is a mean and needn't be a level. Weight in a distant band can pull a mark far out, and the centre too.", "Densities of states are of both spins, and are converged to about 5%, except beside narrow peaks and in dips. Those at the Fermi level are averaged over about 0.1 eV, so beside a steep edge they take in its tail.", "The rest of the states lies in shells that aren't named, such as most elements' outer s, or in no orbital, as between the atoms. Most metals' empty p shells aren't projected on, so their neighbours' counts and shares take in part of that weight."], "caution": "The crystal's structure or ground state is in some doubt; see the notes after the results.", "structure": {"cell": {"a": 2.76, "c": 9.095}, "sites": [["Pd", "2a", 0, 0, 0], ["Pd", "2c", "1/3", "2/3", 0.25]], "relaxed_in": "r²SCAN", "starting_structure": "a calculated one from the Open Quantum Materials Database"}, "values": {"filled_shells": {"Pd 4d": {"electrons_per_atom": 9.2, "centre_eV": -2.58, "lower_mark_eV": -4.7, "upper_mark_eV": -0.5}}, "states_at_the_fermi_level_per_eV_per_atom": 1.31, "mean_states_per_eV_per_atom_in_ranges_from_the_fermi_level": {"−1.5 to 0 eV": 1.81, "−0.3 to 0 eV": 1.62, "0 to 0.3 eV": 1.23, "0 to 1.5 eV": 0.47}, "shares_at_the_fermi_level_percent": {"Pd 4d": 94, "the rest": 6}, "states_at_the_fermi_level_per_eV_per_atom_of_its_element": {"Pd 4d": 1.23}}, "ground_state": {"method": "r²SCAN", "program": "our DFT code", "energy_above_hull_meV_per_atom": 14, "magnetic_order": "ferromagnetic"}, "notes_on_the_results": {"notes": ["Within 1.5 eV of the Fermi level the density of states, per eV and atom and averaged over about 0.1 eV, is highest (2.24) at −0.35 eV. Within 1.5 eV of the Fermi level it is lowest (0.22) at +0.95 eV.", "The remaining notes are on the crystal's structure and ground state.", "Another structure of this formula, a measured one (COD 9008478) in space group Fm-3m, lies 14 meV per atom below the crystal.", "DFT often gives a metal weak moments that the real one lacks, so this one's may not be real."]}, "run_times": {"this_property": ["Our DFT code, r²SCAN single point with density of states (4 atoms, 900 k-points, 5,832-point k-mesh for the density of states, spin-polarised): 35 s on 4 vCPUs (AMD EPYC)."]}}